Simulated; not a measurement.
{"series": "Competing phases: rutile TiO₂ with 1 Lu for Ti in 16 formula units, made neutral, in the lowest arrangement found, stress-free", "what_changes": "what makes it neutral", "about": "These values are gathered from the members' own records, and the series may have further members that aren't given here. A pair of members is compared in the methods that have both. The methods disagree on it if two put it in opposite orders, each by more than any stated margin, and it's otherwise too close to tell if one is within that margin. Signs are counted likewise. A percentage is null where the mean size is within the margin. Agreement between methods doesn't show that they're right.", "quantities": [{"quantity": "the anatase phase's energy over the rutile one's, in meV per formula unit", "methods_and_checks": ["DFT in VASP at 0 K, in small ordered cells, from structures that the learned potential PET-MAD proposed. Each functional has its own relaxations, but for HSE06, which is on the r²SCAN+rVV10 structures. Of the checks against measurements that bear on such cells, r²SCAN+rVV10 passed none and missed 1, as the members' records say. A doped cell is one arrangement in one shape of cell, either of which can decide the sign of a change. Every method here puts undoped anatase, brookite and α-PbO₂-type TiO₂ below rutile, though all three are measured to lie above it."], "members": [{"member": "1 F for O", "r²SCAN+rVV10": 4.4, "PBEsol": -55.9, "LDA": -26.2, "HSE06": -88.3}, {"member": "1 Ta for Ti", "r²SCAN+rVV10": 5.9, "PBEsol": -54.0, "LDA": -25.2, "HSE06": -85.9}, {"member": "1 interstitial H", "r²SCAN+rVV10": 8.2, "PBEsol": -49.6, "LDA": -22.3, "HSE06": -79.8}], "agreement": {"margin": 1.5, "all methods": {"on_each_member's_sign": {"agree": 0, "disagree": 3}, "on_each_pair's_order": {"agree": 2, "disagree": 0, "too_close_to_tell": 1}}, "PBEsol against r²SCAN+rVV10": {"on_each_member's_sign": {"agree": 0, "disagree": 3}, "on_each_pair's_order": {"agree": 2, "disagree": 0, "too_close_to_tell": 1}, "mean_difference": -59.3, "mean_absolute_difference_as_percent_of_the_mean_size": 962.2, "mean_absolute_difference_in_changes_between_members_as_percent_of_their_mean_size": 65.8}, "LDA against r²SCAN+rVV10": {"on_each_member's_sign": {"agree": 0, "disagree": 3}, "on_each_pair's_order": {"agree": 2, "disagree": 0, "too_close_to_tell": 1}, "mean_difference": -30.7, "mean_absolute_difference_as_percent_of_the_mean_size": 498.4, "mean_absolute_difference_in_changes_between_members_as_percent_of_their_mean_size": 15.8}, "HSE06 against r²SCAN+rVV10": {"on_each_member's_sign": {"agree": 0, "disagree": 3}, "on_each_pair's_order": {"agree": 2, "disagree": 0, "too_close_to_tell": 1}, "mean_difference": -90.8, "mean_absolute_difference_as_percent_of_the_mean_size": 1473.0, "mean_absolute_difference_in_changes_between_members_as_percent_of_their_mean_size": 123.7}}}, {"quantity": "the α-PbO₂-type phase's energy over the rutile one's, in meV per formula unit", "methods_and_checks": ["DFT in VASP at 0 K, in small ordered cells, from structures that the learned potential PET-MAD proposed. Each functional has its own relaxations, but for HSE06, which is on the r²SCAN+rVV10 structures. Of the checks against measurements that bear on such cells, r²SCAN+rVV10 passed none and missed 1, as the members' records say. A doped cell is one arrangement in one shape of cell, either of which can decide the sign of a change. Every method here puts undoped anatase, brookite and α-PbO₂-type TiO₂ below rutile, though all three are measured to lie above it."], "members": [{"member": "1 F for O", "r²SCAN+rVV10": -31.0, "PBEsol": -25.5, "LDA": -34.0, "HSE06": -11.1}, {"member": "1 Ta for Ti", "r²SCAN+rVV10": -43.1, "PBEsol": -37.0, "LDA": -45.0, "HSE06": -25.6}], "agreement": {"margin": 1.5, "all methods": {"on_each_member's_sign": {"agree": 2, "disagree": 0}, "on_each_pair's_order": {"agree": 1, "disagree": 0}}, "PBEsol against r²SCAN+rVV10": {"on_each_member's_sign": {"agree": 2, "disagree": 0}, "on_each_pair's_order": {"agree": 1, "disagree": 0}, "mean_difference": 5.8, "mean_absolute_difference_as_percent_of_the_mean_size": 15.7, "mean_absolute_difference_in_changes_between_members_as_percent_of_their_mean_size": 5.0}, "LDA against r²SCAN+rVV10": {"on_each_member's_sign": {"agree": 2, "disagree": 0}, "on_each_pair's_order": {"agree": 1, "disagree": 0}, "mean_difference": -2.45, "mean_absolute_difference_as_percent_of_the_mean_size": 6.6, "mean_absolute_difference_in_changes_between_members_as_percent_of_their_mean_size": 9.1}, "HSE06 against r²SCAN+rVV10": {"on_each_member's_sign": {"agree": 2, "disagree": 0}, "on_each_pair's_order": {"agree": 1, "disagree": 0}, "mean_difference": 18.7, "mean_absolute_difference_as_percent_of_the_mean_size": 50.5, "mean_absolute_difference_in_changes_between_members_as_percent_of_their_mean_size": 19.8}}}]}